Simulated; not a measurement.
{"material": "PdGa₅ on c-BN(110)", "family": "contacts to nitride semiconductors", "design": {"semiconductor": "c-BN", "face": "(110)", "contact": "PdGa5"}, "name": "PdGa₅ on c-BN(110)", "semiconductor": "c-BN", "semiconductor_face": "(110)", "contact": "PdGa5", "contact_structure": "relaxed from COD 1522867", "contact_space_group": "I4/mcm", "spin": "none, so any magnetic order is left out", "terminating_element": null, "segregated_element": null, "method": "Periodic cells of alternating semiconductor and contact, each with two interfaces and its own orientation of the contact, which takes the strain. The learned potential PET-MAD chose each cell's endings and arrangement. Our DFT code then relaxed all but the semiconductor's middle in r²SCAN (PAW, 480 eV). A barrier joins r²SCAN's Fermi level to the bulk's HSE06 band edges through the electrostatic potential in that middle, with spin–orbit coupling in the valence edge. It and the interface energy are means of the cell's two interfaces. The interface energy is against the bulk semiconductor and the strained contact, whose strain energy is the learned potential's, at the chemical potentials given, which are in the middle of any range that is left free, and against the pure element for any added atoms. That with no reservoir has each cell at the potentials that favour it least, of those that the two crystals allow. A relaxation has settled once its forces are under 0.12 eV/Å and the next step promises under 0.03 eV, or once they are under 0.35 eV/Å and two steps have gained under 0.03 eV.", "check_against_measurements": {"summary": "This method failed its comparison with measurements on such contacts. Against published electron barriers of 13 contacts on GaN and AlN, it was 1.16 eV off (root mean square), though studies of n-type and p-type layers differ by more than that among themselves. Within one study, the difference between two contacts was 1.00 eV off, which is worse than the 0.42 eV of predicting none. AlGaN₂, BN, most compounds and interface energies are unchecked. That comparison came before the search was made to favour stoichiometric faces, and a rerun of most of its cases was still worse than predicting none. The calculated gaps of GaN and AlN are 3.15 and 5.61 eV, against a measured 3.43 (Liu et al., MRS Proceedings) and 6.02 (Physical Review B 82, 075208, 2010). So these values are this method's, and aren't known to be a real contact's.", "properties": {}}, "notes": ["with one cell, the barrier is that of the arrangement found, and another search could give a different one", "every interface is clean and at 0 K; the search lets the outer 3 to 4 Å of each crystal mix, which for a reactive metal can take up most or all of the contact, as that may be only 11 Å thick", "the search is short and can miss the lowest arrangement, and the barriers have no image lowering or band bending", "the k-mesh is shifted to leave out the zone's centre, so states at a band's very edge aren't sampled; a negative barrier means that the Fermi level lies in the band, and its size is rough", "VASP supplied the band edges' small steps from the k-mesh to the true extrema, and the spin–orbit shift", "in choosing the cells, any more or less N than a stoichiometric face has was priced at whichever end of the semiconductor's range of chemical potentials favours it least"], "electron_barrier_eV": 2.23, "hole_barrier_eV": 3.55, "hse06_band_gap_eV": 5.78, "interface_energy_J_per_m2": 3.36, "interface_energy_with_no_reservoir_J_per_m2": 3.61, "values_are": "means over the cells", "cells_without_a_result": 0, "barrier_standard_error_eV": 0.32, "barrier_standard_error_is": "from the difference between a cell's two interfaces", "chemical_potentials_against_the_elements_eV": {"B": -1.32, "N": -1.32, "Pd": -0.66, "Ga": -0.13}, "cells": [{"contact_face": "(112)", "contact_strains_percent": [-2.8, -7.0], "area_angstrom2": 55.4, "formula": "B90Ga37N90Pd10", "electron_barrier_eV": 2.23, "hole_barrier_eV": 3.55, "interface_energy_J_per_m2": 3.36, "rough_electron_barriers_at_the_semiconductors_upper_and_lower_faces_from_the_field_in_its_middle_eV": [1.91, 2.55], "k_mesh": [4, 4, 1], "largest_force_eV_per_angstrom": 0.202, "relaxation_settled": true, "thickest_mixed_layer_angstrom": 0.0, "contact_atoms": 47, "contact_atoms_over_3.6_angstrom_from_the_semiconductors": 31, "structure_from_the_learned_potential": {"lattice_angstrom": [[5.11, 3.613, 0.0], [-5.11, 7.227, 0.0], [0.804, 0.052, 34.694]], "species": ["Ga", "Ga", "Ga", "Ga", "Ga", "Ga", "Ga", "Ga", "Pd", "Pd", "Ga", "Ga", "Pd", "N", "N", "N", "N", "N", "N", "B", "B", "B", "B", "B", "B", "N", "N", "N", "N", "B", "B", "N", "B", "B", "N", "B", "B", "N", "N", "N", "N", "N", "N", "B", "B", "B", "B", "B", "B", "N", "N", "N", "N", "N", "N", "B", "B", "B", "B", "B", "B", "N", "N", "N", "N", "N", "N", "B", "B", "B", "B", "B", "B", "N", "N", "N", "N", "N", "N", "B", "B", "B", "B", "B", "B", "N", "N", "N", "N", "N", "N", "B", "B", "B", "B", "B", "B", "N", "N", "N", "N", "N", "N", "B", "B", "B", "B", "B", "B", "N", "N", "N", "N", "N", "N", "B", "B", "B", "B", "B", "B", "N", "N", "N", "N", "N", "N", "B", "B", "B", "B", "B", "B", "B", "B", "N", "N", "B", "B", "N", "B", "B", "N", "N", "N", "B", "N", "B", "B", "N", "B", "B", "B", "N", "N", "N", "N", "B", "B", "B", "B", "B", "B", "N", "N", "N", "N", "N", "N", "B", "B", "B", "B", "B", "N", "B", "N", "N", "N", "N", "N", "B", "B", "B", "B", "B", "B", "N", "N", "N", "N", "N", "N", "Ga", "Pd", "Ga", "Ga", "Ga", "Ga", "Ga", "Pd", "Ga", "Pd", "Ga", "Ga", "Ga", "Ga", "Ga", "Ga", "Ga", "Ga", "Ga", "Pd", "Pd", "Ga", "Ga", "Ga", "Ga", "Ga", "Ga", "Ga", "Ga", "Ga", "Ga", "Pd", "Pd", "Ga"], "cartesian_positions_angstrom": [[-2.505, 5.514, -13.063], [-4.082, 7.797, -12.928], [-0.04, 8.816, -12.693], [0.212, 5.93, -12.131], [0.03, 3.325, -11.877], [2.699, 3.24, -11.908], [2.471, 6.691, -11.516], [-1.827, 7.513, -11.304], [-1.51, 5.112, -10.625], [1.31, 1.637, -10.538], [3.97, 4.94, -10.363], [-3.887, 5.58, -10.202], [-1.182, 9.652, -9.883], [-1.278, 4.419, -8.336], [1.27, 8.025, -8.323], [-3.831, 8.039, -8.33], [1.275, 4.435, -8.311], [-1.264, 8.052, -8.301], [3.822, 4.498, -8.285], [-0.023, 0.047, -8.215], [2.548, 3.727, -8.155], [-2.554, 7.372, -8.106], [0.017, 3.766, -8.089], [-2.548, 3.753, -8.065], [-0.005, 7.362, -8.06], [-0.003, 6.279, -7.061], [-2.558, 6.284, -7.071], [0.004, 2.672, -7.065], [2.554, 6.286, -7.054], [1.28, 5.388, -7.055], [1.275, 1.784, -7.053], [2.556, 2.671, -7.056], [-1.277, 5.404, -7.043], [-1.27, 1.803, -7.026], [-0.005, 9.898, -7.038], [-3.846, 5.413, -7.017], [-1.276, 9.02, -7.0], [-1.279, 4.504, -5.755], [3.831, 4.504, -5.755], [1.277, 0.886, -5.76], [1.278, 4.504, -5.754], [1.278, 8.121, -5.749], [-1.281, 8.11, -5.735], [-0.002, -0.008, -5.734], [2.553, 3.607, -5.73], [0.006, 3.605, -5.722], [-2.557, 3.61, -5.717], [-2.559, 7.222, -5.717], [0.001, 7.22, -5.711], [0.003, 6.312, -4.475], [2.56, 6.312, -4.481], [-0.001, 2.698, -4.476], [-0.005, 9.928, -4.474], [2.549, 2.704, -4.479], [-2.558, 6.312, -4.479], [-1.276, 5.416, -4.461], [1.277, 1.8, -4.468], [-1.274, 1.796, -4.465], [-3.836, 5.419, -4.456], [1.283, 5.412, -4.465], [-1.284, 9.034, -4.455], [1.278, 8.13, -3.194], [1.278, 0.903, -3.194], [3.832, 4.517, -3.194], [-1.278, 4.517, -3.194], [-1.278, 8.13, -3.194], [1.278, 4.517, -3.194], [-2.555, 7.227, -3.194], [2.555, 3.613, -3.194], [0.0, 3.613, -3.194], [0.0, 7.227, -3.194], [-5.11, 7.227, -3.194], [-2.555, 3.613, -3.194], [-2.555, 6.323, -1.916], [2.555, 2.71, -1.916], [0.0, 2.71, -1.916], [0.0, 6.323, -1.916], [0.0, 9.936, -1.916], [2.555, 6.323, -1.916], [-1.278, 9.033, -1.916], [-1.278, 1.807, -1.916], [1.278, 5.42, -1.916], [-3.832, 5.42, -1.916], [1.278, 1.807, -1.916], [-1.278, 5.42, -1.916], [-1.278, 8.13, -0.639], [3.832, 4.517, -0.639], [1.278, 4.517, -0.639], [1.278, 8.13, -0.639], [1.278, 0.903, -0.639], [-1.278, 4.517, -0.639], [-5.11, 7.227, -0.639], [0.0, 3.613, -0.639], [-2.555, 3.613, -0.639], [-2.555, 7.227, -0.639], [2.555, 3.613, -0.639], [0.0, 7.227, -0.639], [0.0, 9.936, 0.639], [0.0, 2.71, 0.639], [2.555, 6.323, 0.639], [-2.555, 6.323, 0.639], [2.555, 2.71, 0.639], [0.0, 6.323, 0.639], [1.278, 1.807, 0.639], [1.278, 5.42, 0.639], [-1.278, 5.42, 0.639], [-1.278, 9.033, 0.639], [-1.278, 1.807, 0.639], [-3.832, 5.42, 0.639], [1.278, 0.903, 1.916], [1.278, 4.517, 1.916], [-1.278, 4.517, 1.916], [-1.278, 8.13, 1.916], [3.832, 4.517, 1.916], [1.278, 8.13, 1.916], [2.555, 3.613, 1.916], [-2.555, 3.613, 1.916], [0.0, 7.227, 1.916], [-5.11, 7.227, 1.916], [0.0, 3.613, 1.916], [-2.555, 7.227, 1.916], [2.555, 2.71, 3.194], [2.555, 6.323, 3.194], [0.0, 6.323, 3.194], [0.0, 9.936, 3.194], [0.0, 2.71, 3.194], [-2.555, 6.323, 3.194], [-1.278, 1.807, 3.194], [-1.278, 5.42, 3.194], [-3.832, 5.42, 3.194], [1.278, 1.807, 3.194], [1.278, 5.42, 3.194], [-1.278, 9.033, 3.194], [-0.001, 0.0, 4.46], [-2.557, 3.619, 4.453], [1.274, 8.13, 4.476], [-1.278, 8.125, 4.47], [-0.004, 3.619, 4.465], [-2.557, 7.231, 4.456], [-3.838, 8.124, 4.473], [0.001, 7.228, 4.461], [2.549, 3.616, 4.457], [3.83, 4.507, 4.47], [1.274, 4.514, 4.472], [-1.282, 4.516, 4.474], [-1.285, 9.031, 5.728], [2.552, 6.32, 5.741], [-3.842, 5.422, 5.734], [-1.28, 1.8, 5.732], [-0.01, 9.93, 5.744], [1.275, 5.418, 5.728], [1.27, 1.804, 5.729], [-1.278, 5.416, 5.734], [-0.005, 6.311, 5.742], [-2.559, 6.316, 5.746], [2.546, 2.703, 5.746], [-0.004, 2.699, 5.748], [-2.561, 3.613, 6.982], [-0.015, 7.224, 6.977], [-2.559, 7.233, 6.98], [-0.006, 0.001, 6.982], [2.55, 3.619, 6.983], [-0.005, 3.607, 6.997], [1.266, 8.118, 7.018], [-1.285, 8.128, 7.015], [3.827, 4.508, 7.024], [1.27, 4.511, 7.014], [-1.285, 4.508, 7.031], [1.273, 0.899, 7.028], [-1.286, 5.411, 8.303], [1.265, 9.017, 8.303], [1.265, 5.424, 8.293], [1.27, 1.808, 8.303], [-1.29, 9.018, 8.308], [2.552, 6.284, 8.324], [-1.275, 1.786, 8.319], [-2.567, 6.281, 8.325], [-0.016, 6.283, 8.324], [-0.007, 9.896, 8.338], [-0.008, 2.671, 8.351], [2.546, 2.673, 8.336], [-2.588, 3.759, 9.337], [-2.545, 7.364, 9.345], [-0.024, 0.145, 9.353], [-0.016, 7.378, 9.339], [2.56, 3.776, 9.354], [0.017, 3.719, 9.444], [1.283, 4.472, 9.512], [-1.284, 8.042, 9.564], [3.833, 4.434, 9.578], [1.258, 8.045, 9.581], [-1.302, 4.433, 9.605], [-3.837, 8.031, 9.624], [-1.344, 5.061, 11.661], [0.973, 3.951, 11.622], [1.417, 1.495, 11.651], [-3.79, 5.525, 12.119], [-1.272, 8.961, 12.391], [0.366, 6.588, 12.677], [2.742, 4.7, 13.235], [0.139, 0.182, 13.432], [-0.134, 2.796, 13.446], [-2.482, 3.721, 13.574], [-2.689, 7.865, 14.498], [-1.235, 5.709, 14.671], [1.177, 9.074, 15.01], [1.241, 6.288, 15.319], [3.705, 2.787, 15.138], [1.238, 3.646, 15.626], [-1.424, 3.327, 16.061], [0.106, 1.208, 15.989], [-0.264, 8.039, 17.008], [-0.153, 5.389, 17.156], [2.44, 1.802, 17.082], [-2.582, 6.382, 17.115], [3.72, 3.802, 18.061], [2.182, 5.902, 18.132], [1.031, 3.465, 18.56], [1.068, 0.772, 18.851], [-1.481, 4.346, 18.9], [1.003, 8.9, 19.122], [-1.675, 8.662, 19.771], [-0.154, 6.529, 19.703], [-0.396, 2.453, 20.735], [4.728, 3.456, 20.598], [2.212, 7.033, 20.64], [2.317, 4.414, 20.646]]}, "structure_relaxed_in_r2scan": {"lattice_angstrom": [[5.11, 3.613, 0.0], [-5.11, 7.227, 0.0], [0.978, -0.23, 34.599]], "species": ["Ga", "Ga", "Ga", "Ga", "Ga", "Ga", "Ga", "Ga", "Pd", "Pd", "Ga", "Ga", "Pd", "N", "N", "N", "N", "N", "N", "B", "B", "B", "B", "B", "B", "N", "N", "N", "N", "B", "B", "N", "B", "B", "N", "B", "B", "N", "N", "N", "N", "N", "N", "B", "B", "B", "B", "B", "B", "N", "N", "N", "N", "N", "N", "B", "B", "B", "B", "B", "B", "N", "N", "N", "N", "N", "N", "B", "B", "B", "B", "B", "B", "N", "N", "N", "N", "N", "N", "B", "B", "B", "B", "B", "B", "N", "N", "N", "N", "N", "N", "B", "B", "B", "B", "B", "B", "N", "N", "N", "N", "N", "N", "B", "B", "B", "B", "B", "B", "N", "N", "N", "N", "N", "N", "B", "B", "B", "B", "B", "B", "N", "N", "N", "N", "N", "N", "B", "B", "B", "B", "B", "B", "B", "B", "N", "N", "B", "B", "N", "B", "B", "N", "N", "N", "B", "N", "B", "B", "N", "B", "B", "B", "N", "N", "N", "N", "B", "B", "B", "B", "B", "B", "N", "N", "N", "N", "N", "N", "B", "B", "B", "B", "B", "N", "B", "N", "N", "N", "N", "N", "B", "B", "B", "B", "B", "B", "N", "N", "N", "N", "N", "N", "Ga", "Pd", "Ga", "Ga", "Ga", "Ga", "Ga", "Pd", "Ga", "Pd", "Ga", "Ga", "Ga", "Ga", "Ga", "Ga", "Ga", "Ga", "Ga", "Pd", "Pd", "Ga", "Ga", "Ga", "Ga", "Ga", "Ga", "Ga", "Ga", "Ga", "Ga", "Pd", "Pd", "Ga"], "cartesian_positions_angstrom": [[-2.548, 5.832, -12.948], [-4.599, 8.328, -12.464], [-0.164, 9.201, -12.478], [0.057, 6.568, -11.899], [-0.036, 3.904, -11.661], [2.586, 3.762, -11.702], [2.468, 7.026, -11.363], [-2.3, 7.896, -11.242], [-1.575, 5.619, -10.357], [1.144, 2.36, -10.038], [3.922, 5.275, -10.136], [-3.94, 5.654, -10.03], [-1.185, 9.748, -9.94], [-1.284, 4.469, -8.334], [1.266, 8.061, -8.288], [-3.832, 8.105, -8.31], [1.29, 4.508, -8.268], [-1.261, 8.103, -8.284], [3.817, 4.526, -8.242], [-0.016, 0.062, -8.277], [2.532, 3.722, -8.211], [-2.55, 7.336, -8.239], [0.051, 3.707, -8.272], [-2.542, 3.775, -8.087], [-0.016, 7.379, -8.079], [-0.008, 6.308, -7.046], [-2.557, 6.313, -7.059], [0.007, 2.707, -7.042], [2.556, 6.33, -7.035], [1.282, 5.419, -7.07], [1.276, 1.809, -7.059], [2.558, 2.698, -7.036], [-1.28, 5.418, -7.067], [-1.266, 1.834, -7.029], [-0.001, 9.933, -7.029], [-3.842, 5.445, -7.024], [-1.28, 9.05, -7.033], [-1.277, 4.52, -5.75], [3.834, 4.525, -5.74], [1.279, 0.904, -5.748], [1.281, 4.523, -5.743], [1.274, 8.136, -5.74], [-1.28, 8.131, -5.737], [0.0, 0.01, -5.748], [2.555, 3.62, -5.749], [0.01, 3.617, -5.756], [-2.553, 3.625, -5.728], [-2.559, 7.234, -5.748], [-0.007, 7.234, -5.725], [0.0, 6.323, -4.47], [2.554, 6.326, -4.469], [0.002, 2.71, -4.472], [-0.001, 9.939, -4.47], [2.556, 2.712, -4.471], [-2.557, 6.323, -4.475], [-1.278, 5.421, -4.475], [1.279, 1.807, -4.476], [-1.274, 1.808, -4.471], [-3.836, 5.425, -4.466], [1.278, 5.415, -4.476], [-1.279, 9.037, -4.468], [1.278, 8.13, -3.194], [1.278, 0.903, -3.194], [3.832, 4.517, -3.194], [-1.278, 4.517, -3.194], [-1.278, 8.13, -3.194], [1.278, 4.517, -3.194], [-2.555, 7.227, -3.194], [2.555, 3.613, -3.194], [0.0, 3.613, -3.194], [0.0, 7.227, -3.194], [-5.11, 7.227, -3.194], [-2.555, 3.613, -3.194], [-2.555, 6.323, -1.916], [2.555, 2.71, -1.916], [0.0, 2.71, -1.916], [0.0, 6.323, -1.916], [0.0, 9.936, -1.916], [2.555, 6.323, -1.916], [-1.278, 9.033, -1.916], [-1.278, 1.807, -1.916], [1.278, 5.42, -1.916], [-3.832, 5.42, -1.916], [1.278, 1.807, -1.916], [-1.278, 5.42, -1.916], [-1.278, 8.13, -0.639], [3.832, 4.517, -0.639], [1.278, 4.517, -0.639], [1.278, 8.13, -0.639], [1.278, 0.903, -0.639], [-1.278, 4.517, -0.639], [-5.11, 7.227, -0.639], [0.0, 3.613, -0.639], [-2.555, 3.613, -0.639], [-2.555, 7.227, -0.639], [2.555, 3.613, -0.639], [0.0, 7.227, -0.639], [0.0, 9.936, 0.639], [0.0, 2.71, 0.639], [2.555, 6.323, 0.639], [-2.555, 6.323, 0.639], [2.555, 2.71, 0.639], [0.0, 6.323, 0.639], [1.278, 1.807, 0.639], [1.278, 5.42, 0.639], [-1.278, 5.42, 0.639], [-1.278, 9.033, 0.639], [-1.278, 1.807, 0.639], [-3.832, 5.42, 0.639], [1.278, 0.903, 1.916], [1.278, 4.517, 1.916], [-1.278, 4.517, 1.916], [-1.278, 8.13, 1.916], [3.832, 4.517, 1.916], [1.278, 8.13, 1.916], [2.555, 3.613, 1.916], [-2.555, 3.613, 1.916], [0.0, 7.227, 1.916], [-5.11, 7.227, 1.916], [0.0, 3.613, 1.916], [-2.555, 7.227, 1.916], [2.555, 2.71, 3.194], [2.555, 6.323, 3.194], [0.0, 6.323, 3.194], [0.0, 9.936, 3.194], [0.0, 2.71, 3.194], [-2.555, 6.323, 3.194], [-1.278, 1.807, 3.194], [-1.278, 5.42, 3.194], [-3.832, 5.42, 3.194], [1.278, 1.807, 3.194], [1.278, 5.42, 3.194], [-1.278, 9.033, 3.194], [-0.002, 0.001, 4.467], [-2.557, 3.615, 4.463], [1.275, 8.132, 4.47], [-1.279, 8.129, 4.469], [0.003, 3.614, 4.469], [-2.557, 7.227, 4.467], [-3.834, 8.13, 4.474], [-0.001, 7.227, 4.465], [2.556, 3.614, 4.467], [3.833, 4.518, 4.472], [1.28, 4.518, 4.469], [-1.277, 4.515, 4.472], [-1.281, 9.034, 5.744], [2.559, 6.326, 5.743], [-3.835, 5.422, 5.745], [-1.275, 1.806, 5.75], [-0.002, 9.938, 5.751], [1.279, 5.421, 5.741], [1.277, 1.809, 5.751], [-1.274, 5.418, 5.747], [-0.001, 6.325, 5.747], [-2.554, 6.321, 5.749], [2.554, 2.712, 5.752], [0.002, 2.71, 5.754], [-2.551, 3.618, 7.001], [-0.008, 7.236, 7.004], [-2.556, 7.23, 7.01], [-0.003, 0.007, 7.012], [2.553, 3.622, 7.017], [0.008, 3.612, 7.034], [1.275, 8.131, 7.012], [-1.284, 8.133, 7.012], [3.834, 4.516, 7.021], [1.278, 4.523, 7.007], [-1.275, 4.514, 7.024], [1.279, 0.903, 7.03], [-1.282, 5.416, 8.328], [1.268, 9.032, 8.335], [1.278, 5.443, 8.313], [1.278, 1.814, 8.347], [-1.285, 9.03, 8.349], [2.563, 6.312, 8.308], [-1.262, 1.809, 8.354], [-2.562, 6.293, 8.321], [-0.009, 6.302, 8.314], [-0.004, 9.913, 8.331], [0.008, 2.687, 8.343], [2.555, 2.684, 8.338], [-2.579, 3.776, 9.338], [-2.539, 7.348, 9.393], [-0.017, 0.16, 9.376], [-0.012, 7.384, 9.363], [2.561, 3.782, 9.402], [0.03, 3.711, 9.519], [1.297, 4.501, 9.467], [-1.28, 8.058, 9.554], [3.844, 4.46, 9.569], [1.263, 8.06, 9.557], [-1.307, 4.46, 9.571], [-3.825, 8.048, 9.599], [-1.298, 5.123, 11.625], [1.008, 3.978, 11.528], [1.484, 1.557, 11.705], [-3.718, 5.669, 12.144], [-1.212, 8.816, 12.536], [0.474, 6.599, 12.622], [2.894, 4.835, 12.941], [0.099, 0.205, 13.438], [-0.096, 2.854, 13.412], [-2.448, 3.84, 13.549], [-2.8, 7.929, 14.608], [-1.206, 5.862, 14.655], [1.159, 9.08, 14.999], [1.315, 6.28, 15.281], [3.708, 2.828, 15.169], [1.26, 3.67, 15.522], [-1.373, 3.442, 15.972], [-0.027, 1.256, 16.174], [-0.264, 8.149, 17.01], [-0.123, 5.492, 17.164], [2.335, 1.823, 17.064], [-2.612, 6.446, 17.101], [3.829, 3.62, 18.224], [2.327, 5.82, 18.038], [1.039, 3.446, 18.601], [1.528, 0.787, 19.181], [-1.512, 4.333, 18.798], [0.952, 8.991, 19.137], [-1.516, 8.472, 20.624], [-0.035, 6.538, 19.625], [-0.321, 2.566, 20.784], [4.755, 3.525, 20.637], [2.279, 7.147, 20.695], [2.329, 4.516, 20.681]]}}], "notes_on_the_results": {"notes": ["the search could add or remove atoms at the chemical potentials given, as if from a reservoir, and the interface energy includes what that gained; had the two crystals been their only source, with pure elements left over, the same cells would give 3.61 J/m², or less if those elements reacted in turn"]}, "run_times": ["structure search with the learned potential PET-MAD (227 atoms): 1,248 s on 16 vCPUs (AMD EPYC).", "r²SCAN relaxation in our DFT code (227 atoms): 522 s on 16 vCPUs (AMD EPYC).", "r²SCAN single point in our DFT code (227 atoms): 820 s on 16 vCPUs (AMD EPYC)."]}